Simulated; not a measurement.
{"formula": "La3Sc4Ga4", "space_group": "Immm", "property": "magnetic ground state among collinear orders", "method": {"name": "r²SCAN", "program": "dft", "known_error": "On metals with no moment on V to Ni or in an f shell in our tests, it told rightly whether a magnet has a net moment or is an antiferromagnet in 4 of 7, gave moments to 7 of 18 that have no magnetic order, and made weak magnets' moments several times too large. Its competing phases and elements may have used any of our builds. Put on one zero, their energies agreed within 0.13 meV per atom in nine of ten, but about one magnetic run in fifty ended in another state."}, "notes": ["The moments are spins alone, and a site's is that within a sphere whose radius is about 0.4 of its atom's shortest bond.", "A label such as La1 counts that element's sites, in the structure's order.", "The polarisation is averaged over about 0.1 eV.", "r²SCAN can give a metal moments that are too large, or that the real one lacks, and can choose the wrong order."], "caution": "Some of these results are doubtful; see the notes after them.", "structure": {"cell": {"a": 4.654, "b": 7.595, "c": 15.706}, "sites": [["La", "2a", 0, 0, 0], ["La", "4j", 0.5, 0, 0.387], ["Sc", "8l", 0, 0.2964, 0.3265], ["Ga", "4h", 0, 0.184, 0.5], ["Ga", "4i", 0, 0, 0.2129]], "relaxed_in": "r²SCAN", "starting_structure": "a calculated one from the Alexandria database"}, "values": {"magnetic_order": "ferromagnetic", "kind_of_order_is_decided_in_this_method": false, "net_moment_μB_per_formula_unit": 2.23, "magnetisation_T": 0.094, "site_moments_μB": {"La1": 0.12, "La2": 0.05, "Sc": 0.26, "Ga2": -0.04}, "spin_polarisation_at_fermi_level_percent": 39, "list_of_orders": [{"order": "parallel spins", "energy_meV_per_magnetic_atom": 0}, {"order": "spins opposed in none of the Sc–Sc pairs at 3.42 Å and all at 5.45 Å", "energy_meV_per_magnetic_atom": 2.3}, {"order": "spins opposed in half of the Sc–Sc pairs at 3.42 Å and none at 5.45 Å (0.2 μB on Sc)", "energy_meV_per_magnetic_atom": 9.0}, {"order": "spins opposed in 1/4 of the Sc–Sc pairs at 3.42 Å and half at 5.45 Å", "energy_meV_per_magnetic_atom": 9.5}]}, "ground_state": {"method": "r²SCAN", "program": "dft", "energy_above_hull_meV_per_atom": 48}, "notes_on_the_results": {"notes": ["By their coarse meshes of k-points, the list's energies can be several meV off.", "The magnetic order is undecided, since the lowest states are too close to rank with confidence. One of them has opposed spins and no net moment, and the values are for another.", "This is the lowest state found from 19 collinear starts. The list's distances and energies, per Sc, are from rougher runs with fewer k-points, on the structure relaxed from parallel spins. With the full k-points, and relaxed only where that promised a gain, the best other state lies 1.4 meV per Sc higher. The list leaves out further states, from +21 up."]}}